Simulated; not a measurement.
{"formula": "Ti3RuO8", "space_group": "Immm", "property": "surface energy and work function", "of": {"face": "(0 1 1)", "terminations": ["2 O, with 2 Ti at 0.90 Å beneath it as cut", "2 O, with TiRu at 0.92 Å beneath it as cut"]}, "method": {"name": "r²SCAN on a slab", "program": "dft", "known_error": "In our r²SCAN tests on four faces of Fe and Ni, work functions were 0.25 to 1.0 eV too low, and Fe's mean surface energy matched measurement; other magnets' are untested."}, "notes": ["The slab was started in the crystal's magnetic order, and no other was tried at the face.", "The surface stress is rough: in our test on one face of a metal, it went from 0.8 to 1.9 N/m with the mesh and the thickness.", "The moments are sizes, for each element's outermost atoms, however deep those lie. Each is within a sphere whose radius is about 0.4 of its atom's shortest bond, so a change in that bond at the face changes the value by that alone.", "The cut breaks 11.0 Ti–O (1.97 to 1.98 Å) and 3.7 Ru–O (1.95 Å) bonds per nm², for the two new faces together.", "The slab's two sides differ, so its energy and stress are their means, and any pair of numbers is in the order of the terminations.", "The slab is bare and stoichiometric. A learned potential (PET-OMat) chose its cut and starting positions, from which r²SCAN relaxed it, with its middle held. A reconstruction may have been missed, and no other thickness was tried.", "The remaining notes are on the crystal's structure and ground state.", "Without a U, r²SCAN can turn an insulating oxide or halide with moments into a metal.", "r²SCAN can give a metal moments that are too large, or that the real one lacks, and can choose the wrong order."], "caution": "Some of these results are doubtful; see the notes after them.", "values": {"mean_surface_energy_J_per_m2": 1.15, "work_function_eV": null, "mean_tensile_surface_stress_averaged_over_directions_N_per_m": 0.1, "outer_atoms_move_out_from_slab_middle_A": [{"O": 0.04}, {"O": 0.03}], "moment_within_spheres_of_topmost_atoms_μB": [{"Ru": 1.02}, {"Ru": 1.04}], "their_moment_within_spheres_in_the_crystal_μB": [{"Ru": 1.08}, {"Ru": 1.08}]}, "structure": {"cell": {"a": 5.95, "b": 6.478, "c": 6.536}, "sites": [["Ti", "2a", 0, 0, 0], ["Ti", "4f", 0.2461, 0.5, 0], ["Ru", "2b", 0, 0.5, 0.5], ["O", "4g", 0, 0.3064, 0], ["O", "4h", 0, 0.1983, 0.5], ["O", "8m", 0.2426, 0, 0.1994]], "relaxed_in": "r²SCAN", "starting_structure": "an ordered model of a disordered alloy, made by putting other elements into a structure from the Materials Project or the Crystallography Open Database and relaxing it with the learned potential PET-OMat", "slab": {"atoms": 72, "thickness_A": 13.8, "surface_cell": {"a": 5.95, "b": 9.2, "gamma": 90.0}}}, "ground_state": {"method": "r²SCAN", "program": "dft", "energy_above_hull_meV_per_atom": 46, "magnetic_order": "antiferromagnetic"}, "notes_on_the_results": {"notes": ["The crystal has next to no gap, but the slab has one of 0.27 eV, and its Fermi level is taken at the middle of that. So its levels are unreliable, and aren't given as values.", "The remaining notes are on the crystal's structure and ground state.", "The ground state leaves out spin–orbit coupling, which is strong on Ru, and can change or remove the moments, and with them the order and any gap."]}, "run_times": {"this_property": ["The learned potential PET-OMat, first guess at the structure, which DFT may not use (24 atoms): 9 s on 4 vCPUs (Intel Xeon).", "The learned potential PET-OMat, screening and relaxations of candidate slabs, 4 runs: from 76 s (at most 96 atoms, 1 face) to 4.8 min (at most 168 atoms, 4 faces) on 16 vCPUs (AMD EPYC), summing to 11 min.", "r²SCAN relaxation in a fixed cell, 3 runs (spin-polarised, cell with vacuum): from 99 s (48 atoms, 42 k-points, 6 steps) to 7.0 min (72 atoms, 30 k-points, 10 steps) on 16 vCPUs (AMD EPYC), summing to 12 min.", "r²SCAN single point, 6 runs (spin-polarised): from 26 s (24 atoms, 900 k-points) to 7.0 min (72 atoms, 60 k-points, cell with vacuum) on 16 vCPUs (AMD EPYC), summing to 16 min.", "r²SCAN single point with band energies, 2 runs (72 atoms, spin-polarised, cell with vacuum): 6.6 min (63 k-points, bands at 16 k-points) and 7.5 min (60 k-points, bands at 18 k-points) on 16 vCPUs (AMD EPYC).", "Together these used 14 vCPU-hours.", "These runs were for 3 cuts of its faces together."]}}